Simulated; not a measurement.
{"formula": "BaZrSiO5", "space_group": "C2/c", "property": "surface energy and band edges", "of": {"face": "(1 3 0)", "termination": "2 O, with O at 0.46 Å beneath it as cut"}, "method": {"name": "r²SCAN on a slab, with HSE06 for the band edges that are marked so", "program": "dft", "known_error": "In our tests on ten faces, ionisation energies were on average 0.4 eV off in HSE06 and 0.8 in r²SCAN, and up to 1.1 and 1.7 too low (MgO), and seven faces' affinities 0.3 and 0.4 eV off on average, and up to 0.9 and 1.2; the surface energy is untested."}, "notes": ["The band edges are the crystal's own, and leave out the face's states in the gap.", "The cut breaks 9.8 Ba–O (2.51 to 2.72 Å) and 7.4 Zr–O (2.16 to 2.18 Å) bonds per nm², for the two new faces together.", "The slab is bare and stoichiometric. A learned potential (PET-OMat) chose its cut and starting positions, from which r²SCAN relaxed it, with its middle held. A reconstruction may have been missed.", "The remaining notes are on the crystal's structure and ground state.", "The gap in r²SCAN is typically 20 to 30% too narrow, by our tests."], "caution": "Some of these results are doubtful; see the notes after them.", "values": {"surface_energy_J_per_m2": 1.08, "ionisation_energy_eV": 6.44, "electron_affinity_eV": 1.89, "ionisation_energy_hse06_eV": 7.2, "electron_affinity_hse06_eV": 1.55, "gap_at_face_eV": 3.45, "filled_surface_states_above_valence_top_eV": 1.1, "tensile_surface_stress_averaged_over_directions_N_per_m": 1.4, "outer_atoms_move_out_from_slab_middle_A": {"O": -0.16}}, "structure": {"cell": {"a": 7.049, "b": 9.432, "c": 7.565, "beta": 113.78}, "sites": [["Ba", "4e", 0, 0.335, 0.25], ["Zr", "4a", 0, 0, 0], ["Si", "4e", 0, 0.6879, 0.25], ["O", "4e", 0, 0.0684, 0.25], ["O", "8f", 0.0854, 0.2103, 0.6199], ["O", "8f", 0.1847, 0.4172, 0.8939]], "relaxed_in": "r²SCAN", "starting_structure": "a calculated one from the Alexandria database", "slab": {"atoms": 96, "thickness_A": 17.0, "surface_cell": {"a": 7.56, "b": 11.26, "gamma": 107.1}}}, "ground_state": {"method": "r²SCAN", "program": "dft", "energy_above_hull_meV_per_atom": 45, "magnetic_order": "none"}, "notes_on_the_results": {"notes": ["Relaxing moves Ba atoms by up to 1.1 Å, so the values are of a face that has rearranged, and may no longer end as it was cut.", "The surface stress isn't converged with thickness: a thinner slab gives 1.1 N/m."]}, "run_times": {"this_property": ["The learned potential PET-OMat, first guess at the structure, which DFT may not use (16 atoms): 8 s on 4 vCPUs (Intel Xeon).", "The learned potential PET-OMat, screening and relaxations of candidate slabs, 2 runs (at most 128 atoms): 2.5 min (1 face) and 13 min (14 faces) on 16 vCPUs.", "r²SCAN relaxation in a fixed cell, 4 runs (6 k-points, cell with vacuum): from 23 s (64 atoms, 6 steps) to 97 s (96 atoms, 10 steps) on 16 vCPUs, summing to 3.6 min.", "r²SCAN single point, 6 runs (cell with vacuum): from 10 s (64 atoms, 4 k-points) to 80 s (96 atoms, 6 k-points) on 16 vCPUs, summing to 3.5 min.", "r²SCAN single point, 2 runs (16 atoms): 17 s (72 k-points) and 36 s (54 k-points) on 4 vCPUs (Intel Xeon).", "r²SCAN single point with band energies, 2 runs (96 atoms, cell with vacuum): 45 s (9 k-points, bands at 14 k-points) and 3.1 min (6 k-points, bands at 17 k-points) on 16 vCPUs.", "r²SCAN single point with band energies, 2 runs (16 atoms, bands at 1 k-point): 7 s (24 k-points) and 12 s (45 k-points) on 4 vCPUs (Intel Xeon).", "HSE06 single point with band energies (16 atoms, 24 k-points, bands at 3 k-points): 15 s on 16 vCPUs (Intel Xeon).", "HSE06 single point, 2 runs (64 atoms, 4 k-points, cell with vacuum): 1.7 to 1.8 min each on 16 vCPUs (Intel Xeon).", "Together these used 8.1 vCPU-hours.", "These runs were for 2 cuts of its faces together."]}}